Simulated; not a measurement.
{"formula": "TeBr4", "space_group": "C2/c", "property": "electric field gradients and quadrupole couplings", "method": {"name": "r²SCAN+rVV10", "program": "dft", "known_error": "In our tests on 74 crystals, 83 quadrupole couplings of various elements lay typically 10% from the measured ones, and within 25% four times in five, though small ones can be far off."}, "notes": ["The gradients are for atoms at rest. Vzz is the tensor's principal value of largest size. A coupling is the size of eQVzz/h, for the isotope's tabulated quadrupole moment Q (Stone, IAEA, INDC(NDS)-0833, 2021). A site's number counts its element's sites in the structure's order.", "Spin–orbit coupling is left out, which can move the gradients at and beside Te. In our tests it moved some heavy elements' by next to nothing, and Bi's in Bi₂Se₃ by over half.", "The remaining notes are on the crystal's structure and ground state.", "The gap of a halide in r²SCAN+rVV10 is typically 25 to 35% too narrow, by our tests.", "With spin–orbit coupling a gap in r²SCAN+rVV10 is usually too narrow, so it needn't be nearer the real one than the gap without."], "caution": "Some of these results are doubtful; see the notes after them.", "values": {"sites": {"Te": {"Vzz_1e21_V_per_m2": -11.1, "asymmetry": 0.29}, "Br1": {"Vzz_1e21_V_per_m2": 60.6, "asymmetry": 0.03, "Vzz_axis": "towards a neighbouring Te", "isotope": "79Br", "quadrupole_coupling_size_MHz": 452, "highest_NQR_line_MHz": 226}, "Br2": {"Vzz_1e21_V_per_m2": 30.0, "asymmetry": 0.9, "Vzz_axis": "towards a neighbouring Te", "isotope": "79Br", "quadrupole_coupling_size_MHz": 224, "highest_NQR_line_MHz": 126}}}, "structure": {"cell": {"a": 12.484, "b": 7.832, "c": 6.833, "beta": 90.17}, "sites": [["Te", "4e", 0, 0.1582, 0.25], ["Br", "8f", 0.1242, 0.3733, 0.096], ["Br", "8f", 0.1295, 0.1308, 0.5726]], "relaxed_in": "r²SCAN+rVV10", "starting_structure": "a calculated one from the Open Quantum Materials Database"}, "ground_state": {"method": "r²SCAN+rVV10", "program": "dft", "energy_above_hull_meV_per_atom": 0, "magnetic_order": "none"}, "notes_on_the_results": {"notes": ["By Löwdin's projections, Br1's p orbital along the axis of Vzz holds 1.37 electrons, and the two across it 1.93 each on average; Br2's p orbital along the axis of Vzz holds 1.58 electrons, and the two across it 1.87 each on average. These counts move charge from anions to cations, so they compare only between sites with like neighbours, and to about 0.03 electron. In our tests such counts followed large changes of a gradient, but not always those of about 10%.", "Where the asymmetry is near 1, Vzz's sign and axis say little."]}, "run_times": {"this_property": ["r²SCAN+rVV10 single point with electric field gradients (10 atoms, 135 k-points): 14 s on 16 vCPUs (Intel Xeon).", "r²SCAN+rVV10 single point (10 atoms, 135 k-points): 13 s on 16 vCPUs (Intel Xeon).", "Together these used 7.2 vCPU-minutes."]}}